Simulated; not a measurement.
{"title": "A matched pair for the selective deposition of Mo: MoO₂Cl₂, with SiMe₃(NMe₂) as the inhibitor, on TiSi₂(001) and on HfO₂", "precursor": "MoO₂Cl₂ [dichlorodioxomolybdenum]", "inhibitor": "SiMe₃(NMe₂) [(dimethylamino)trimethylsilane]", "co-reactant": "H₂ [hydrogen]", "series": ["Selective deposition: MoO₂Cl₂ [dichlorodioxomolybdenum], after SiMe₃(NMe₂) [(dimethylamino)trimethylsilane], on two surfaces. The first is each member in turn, and the second is amorphous HfO₂ with 6.7 OH per nm²", "Selective deposition: MoO₂Cl₂ [dichlorodioxomolybdenum], after each inhibitor, on two surfaces. The first is bare C54-TiSi₂(001), and the second is amorphous HfO₂ with 6.7 OH per nm²"], "method": "Plane-wave PAW DFT, on periodic slabs. Learned potentials quenched any glass and proposed the poses and paths, and r²SCAN+rVV10 refined the lowest, so it gives the structures, bond lengths and charges. The other functionals' energies are single points on those structures, with hybrids only where the slab has a gap. A lower pose or path may exist, and only a few sorts of first reaction were searched. On a layer those were up to three sorts at what is left of the surface, and one attack on the inhibitor.", "known_errors": "Such calculations failed our test of whether they predict a measured selectivity. A kinetic rule, which we fixed beforehand, turned their energies into a call of growth on one surface, on the other, or with no selectivity. It was right for 22 of 50 published cases (44%), where always saying “no selectivity” is right for 25. Of the 25 selective cases it got 6 and had 3 backwards, and it called 9 of the other 25 selective. Where all the functionals agreed it was right for 19 of 38. On 24 further cases it got 11, as does that same guess. This tests the slabs, the energies and that rule together, and says nothing of any one energy's accuracy. The simpler comparisons of rates that are given here weren't tested themselves, and neither they nor the methods' agreement should be read as a forecast of whether or where a film grows. Each surface is one small, ideal patch, which is taken to stay as it is. A rate is that of the most reactive site that was found, however scarce, so a face with few such sites can seem as reactive as one with many. Steps, grain boundaries, dirt, later reactions, the precursor's decomposition in the gas and the growth of nuclei are left out, so a ratio of first steps' rates isn't a film's selectivity. This method's transition states missed our check against measurements: r²SCAN+rVV10 put 18 of 19, mostly of small molecules on silicon and metals, lower against the gas than experiments do, and was off by 0.38 eV on average (76% of their mean size, or 3.7 decades in a rate at 250 °C), and rev-vdW-DF2 by 0.30 eV (59%). A second check judged r²SCAN+rVV10's mean errors by pass marks that we fixed beforehand. Its measurements are mostly of small molecules, and its desorptions mostly of weakly bound ones, near 200 K. The 55 free-energy barriers to desorption from metals were 22% off, mostly too high, which passes, but is no better than guessing one value for all (rev-vdW-DF2 was 30% off, mostly too low, and misses). Without Au and Ag r²SCAN+rVV10's error is 32%, which would miss. The 31 on bare oxides and graphite were 18% off, which passes (rev-vdW-DF2 was 29% off, and misses). The 20 prefactors of desorption were 1.5 decades off, mostly too high, which only just passes, but is no better than guessing one value for all. The 16 free-energy barriers to a first reaction on metals were 26% off, mostly too low, which misses (rev-vdW-DF2 was 26% off, mostly too low, and misses). The 14 free-energy barriers to a layer's decomposition on metals were 51% off, mostly too high, which misses, and is no better than guessing one value for all (rev-vdW-DF2 was 50% off, and misses). The worst was four times too high, in a perfect layer that left its fragments no free site, and 3 more layers gave no value. The 10 chances that a precursor reacts at a collision were 4.2 decades off, too high in 8, which misses, and is no better than guessing one value for all (rev-vdW-DF2 was 4.0 decades off, too high in 8, and misses). About half of those references are our estimates from the dose that saturates a face, whereas the calculation is for its best site. The 12 chances that H₂ or CH₄ reacts at a collision with a metal were 1.6 decades off, too high in 12, which passes (rev-vdW-DF2 was 1.0 decades off, too high in 10, and passes). The 43 full layers' densities were 27% off, which misses. On metals the outcome was right for 42 of 43 molecules that react on heating, and 18 of 27 that leave whole, which misses. Another 5 of its slowest cases hadn't ended. No rate was checked for a precursor of Mo, Ru or Hf, on a native oxide, or for any precursor on a layer. The TiSi₂(001) slab isn't in its lowest form. The values here count from the slab as it was prepared, unless they say otherwise. We didn't test whether a state has taken a lower form.", "definitions": "Energies are electronic ones, in eV, with no zero-point term. A binding energy, a top and a reaction energy count from the surface and the molecule apart, and are negative where they lie lower. A reaction's top is its highest saddle, or what stands in for one, and its products may lie higher still. Its barrier is that top above the whole molecule's bound state, as it's given. No barrier was searched between that state and the gas or a path's start, so the desorption barrier is taken as the binding's size. A reaction's values are those of the site where its path was followed, and its product may lie lower at another. A table of the fastest reaction's rates takes each method's own fastest at each temperature. But on a layer each reaction's way in from the gas was followed too, and gives the top where it's the harder step. A layer's loss counts from the intact layer, with any co-reactant apart. It's that of one of the better-held molecules, so a weaker one may go sooner, and the last ones later. A method that has no value for it is given r²SCAN+rVV10's in the fates. Those and the uptakes are a freshly dosed layer's, before any co-reactant. A star marks what is bound to the surface, and ·H a molecule or ligand that has taken up a hydrogen.", "rates": {"about": "Rates are by transition-state theory, from each named method's energies on r²SCAN+rVV10's structures, with a value for each temperature. The spread is the range of the methods' logarithms. rev-vdW-DF2 and optB88-vdW are close kin, so their agreement shows little. Gases are ideal, with their translation, rigid rotation, symmetry number and spin. Calculated vibrations are r²SCAN+rVV10's harmonic ones, of the whole molecule and of the surface's light atoms that it engages. A small imaginary one counts as real, and any under 50 cm⁻¹ is raised to that. Vibrations from the clean face are r²SCAN+rVV10's harmonic ones for the same sort of state without the inhibitor, so they leave out any entropy that crowding takes. Estimated vibrations come from a rule of ours, which turns a gas's rigid motions into soft vibrations and is fitted to calculated ones, so their prefactors are only typical ones. On 919 calculated states, most of them outside that fit, it misses the free energy's thermal part by 12% on average (about 13-fold in a rate at 280 °C), and by far more with bulky ligands, so it's shifted to match a like calculated state where there is one. Every site is taken to cover 0.2 nm², to match the calculated one, to ignore its neighbours and to trap each molecule that strikes it while it's empty. Desorption follows from that by detailed balance. “At once” marks a constant over kT/h, about 10¹³ s⁻¹, where this theory fails and no spread is given. A reaction's rate is how fast an unreacted site is converted for good, if that were its only reaction. A product can fall back until its by-product leaves, or until a further step uses it up, which is assumed to take a second. Only the time that a site spends unreacted is counted, so a rate can exceed that step's. A reaction with no barrier, whose product lies below the bound molecule, is taken straight from the gas, with no wait as that molecule, so its rate is an upper limit. A layer's group that leaves as a molecule counts as lost only once it's in the gas. An H atom that splits off an arriving molecule on a metal is assumed not to return. The rate includes the wait for a molecule, so it can't exceed the collisions, and methods that all reach that limit may still differ on the barrier. Tunnelling, other conformers and a weakly bound molecule's free gliding are left out, so the spread isn't the whole error. These are single steps on an ideal face, and not rates of growth.", "celsius": [250, 400, 550], "pressures_Pa": {"precursor": 10, "inhibitor": 100, "co-reactant": 100}}, "surfaces": {"TiSi₂(001)": {"is": "bare C54-TiSi₂(001)", "note": "This four-layer slab takes a slight (2×1) distortion, which is calculated and not a measured one.", "work_function_eV": {"r²SCAN+rVV10": 3.84}}, "HfO₂": {"is": "amorphous HfO₂ with 6.7 OH per nm²", "note": "This is one patch of 1.2 nm² of one glass, whose sites differ from each other and from other patches'.", "slab's_band_edges_from_the_vacuum_eV": {"r²SCAN+rVV10": {"highest_filled": -5.69, "lowest_empty": -1.4}, "HSE06-D3(BJ)": {"highest_filled": -6.39, "lowest_empty": -1.07}}}}, "precursor_on_the_clean_surfaces": {"TiSi₂(001)": {"cell": "1.57 nm², 96 atoms before the gas, 3×3 k-points and 540 eV", "whole_molecule": {"held_by": "2 bonds between its O and the face's Ti, 2 bonds between its Mo and the face's Si and 2 bonds between its Cl and the face's Ti", "shortest_distances_Å": {"its O to the face's Ti": 1.84, "its Mo to the face's Si": 2.46, "its Cl to the face's Ti": 2.68}, "its_most_stretched_bond": "Mo–O, by 16%", "bader_charge_of_the_bound_molecule_e": -2.19, "binding_energy_eV": {"r²SCAN+rVV10": -5.51, "rev-vdW-DF2": -5.18, "optB88-vdW": -5.22, "spread": "0.33 eV (6%)"}, "vibrations": "calculated", "desorption": {"log10_prefactor_per_second_at_400_C": 18.7, "log10_rate_constant_per_second": {"r²SCAN+rVV10": [-33.2, -21.6, -14.3], "rev-vdW-DF2": [-30.1, -19.2, -12.3], "optB88-vdW": [-30.4, -19.4, -12.5], "spread": [3.1, 2.4, 2.0]}}}, "fastest_reaction_by_r²SCAN+rVV10_at_400_C": {"equation": "MoO₂Cl₂ → MoOCl* + O* + Cl*, in which further bonds part too", "doubts": ["Some of these results are doubtful; see the notes after them."], "sort": "scission of its Mo–O bond", "lengths_at_its_top_Å": {"Mo–O, parting": 2.81}, "bader_charge_of_the_gas's_atoms_at_its_end_e": -3.37, "barrier_eV": {"r²SCAN+rVV10": 0.18, "rev-vdW-DF2": 0.3, "optB88-vdW": 0.27, "spread": "0.12 eV (67%)"}, "reaction_energy_eV": {"r²SCAN+rVV10": -6.13, "rev-vdW-DF2": -5.68, "optB88-vdW": -5.75, "spread": "0.45 eV (7%)"}, "vibrations": "calculated and estimated", "log10_prefactor_per_second_at_400_C": 12.7, "notes_on_the_results": {"doubts": ["Another proposed path, which might be lower, came to nothing in DFT.", "Bonds other than its own changed too, and the energies include that.", "Its reaction energy is that of a lower form of the product, to which no way was calculated."]}}, "log10_rate_of_the_fastest_reaction_per_site_per_second": {"r²SCAN+rVV10": [4.2, 4.1, 4.0], "rev-vdW-DF2": [4.2, 4.0, 3.7], "optB88-vdW": [4.2, 4.1, 3.8], "spread": [0.0, 0.1, 0.3]}, "other_reactions": [{"equation": "MoO₂Cl₂ → MoO₂Cl* + Cl*", "r²SCAN+rVV10": {"reaction_energy_eV": -5.48}, "notes_on_the_results": {"doubts": ["No barrier was found.", "At 400 °C its product mostly falls back."]}}]}, "HfO₂": {"cell": "1.19 nm², 105 atoms before the gas, 1×1 k-points and 540 eV", "doubts": ["Some of these results are doubtful; see the notes after them."], "whole_molecule": {"held_by": "2 bonds between its Mo and the face's O, 1 bond between its O and the face's Hf, 1 hydrogen bond between its Cl and the face's H and 1 hydrogen bond between its O and the face's H", "shortest_distances_Å": {"its Mo to the face's O": 2.07, "its O to the face's Hf": 2.21, "its Cl to the face's H": 2.14}, "its_most_stretched_bond": "Mo–Cl, by 9%", "bader_charge_of_the_bound_molecule_e": -0.22, "binding_energy_eV": {"r²SCAN+rVV10": -1.92, "rev-vdW-DF2": -1.5, "optB88-vdW": -1.7, "HSE06-D3(BJ)": -1.88, "ωB97M-V": -1.86, "spread": "0.42 eV (22%)"}, "vibrations": "calculated", "desorption": {"log10_prefactor_per_second_at_400_C": 18.1, "log10_rate_constant_per_second": {"r²SCAN+rVV10": [0.8, 4.7, 7.1], "rev-vdW-DF2": [4.8, 7.8, 9.7], "optB88-vdW": [3.0, 6.4, 8.5], "HSE06-D3(BJ)": [1.3, 5.0, 7.4], "ωB97M-V": [1.4, 5.1, 7.5], "spread": [4.0, 3.1, 2.6]}}}, "fastest_reaction_by_r²SCAN+rVV10_at_400_C": {"equation": "O–H* + MoO₂Cl₂ → O–MoO₂Cl* + HCl", "doubts": ["Some of these results are doubtful; see the notes after them."], "sort": "exchange of its Cl with the face's O–H", "lengths_at_its_top_Å": {"O–H, parting": 1.37, "H–Cl, forming": 1.44, "Mo–O, forming": 1.89}, "barrier_eV": {"r²SCAN+rVV10": 0.59, "rev-vdW-DF2": 0.48, "optB88-vdW": 0.54, "HSE06-D3(BJ)": 0.46, "ωB97M-V": 0.71, "spread": "0.25 eV (42%)"}, "reaction_energy_with_the_by_product_in_the_gas_eV": {"r²SCAN+rVV10": -1.02, "rev-vdW-DF2": -0.77, "optB88-vdW": -0.89, "HSE06-D3(BJ)": -1.1, "ωB97M-V": -1.01, "spread": "0.33 eV (32%)"}, "the_same_with_the_product_settled_to_a_lower_form_which_the_rates_do_not_use_eV": {"r²SCAN+rVV10": -1.22, "rev-vdW-DF2": -0.93, "optB88-vdW": -1.05, "HSE06-D3(BJ)": -1.31, "ωB97M-V": -1.21, "spread": "0.38 eV (31%)"}, "desorption_barrier_of_the_by_product_eV": {"r²SCAN+rVV10": 0.36, "rev-vdW-DF2": 0.33, "optB88-vdW": 0.36, "HSE06-D3(BJ)": 0.38, "ωB97M-V": 0.28, "spread": "0.10 eV (28%)"}, "vibrations": "calculated", "log10_prefactor_per_second_at_400_C": 12.4, "notes_on_the_results": {"doubts": ["An approximate top stands in for its transition state, so its rate is rough.", "Its top is a saddle that a separate search of ours found, and wasn't converged again here."]}}, "log10_rate_of_the_fastest_reaction_per_site_per_second": {"r²SCAN+rVV10": [4.2, 4.2, 4.1], "rev-vdW-DF2": [4.2, 4.2, 4.0], "optB88-vdW": [4.2, 4.2, 4.1], "HSE06-D3(BJ)": [4.2, 4.2, 4.1], "ωB97M-V": [4.2, 4.2, 4.1], "spread": [0.0, 0.0, 0.1]}, "other_reactions": [{"equation": "MoO₂Cl₂ → MoO₂Cl* + Cl*", "doubts": ["Some of these results are doubtful; see the notes after them."], "r²SCAN+rVV10": {"reaction_energy_eV": -1.87}, "notes_on_the_results": {"doubts": ["At 400 °C its product mostly falls back.", "One of its bonds parts where no saddle was located, so its saddle is that of another stage.", "Its saddle is very loose, or another motion's."]}}, {"equation": "O–H* + MoO₂Cl₂ → O–MoOCl₂(OH)*", "doubts": ["Some of these results are doubtful; see the notes after them."], "r²SCAN+rVV10": {"reaction_energy_eV": -1.96}, "notes_on_the_results": {"doubts": ["At 400 °C its product mostly falls back.", "Its reaction energy is that of a lower form of the product, to which no way was calculated."]}}], "notes_on_the_results": {"doubts": ["D3's coefficients for Mo switch near these structures, by a step of about 0.09 eV for each such atom, so HSE06-D3(BJ)'s values are less sure."]}}}, "inhibitor_on_the_clean_surfaces": {"TiSi₂(001)": {"cell": "1.57 nm², 96 atoms before the gas, 3×3 k-points and 510 eV", "doubts": ["Some of these results are doubtful; see the notes after them."], "whole_molecule": {"held_by": "1 bond between its N and the face's Ti", "shortest_distances_Å": {"its N to the face's Ti": 2.43}, "its_most_stretched_bond": "Si–N, by 5%", "bader_charge_of_the_bound_molecule_e": -0.08, "binding_energy_eV": {"r²SCAN+rVV10": -1.21, "rev-vdW-DF2": -1.01, "optB88-vdW": -1.23, "spread": "0.22 eV (18%)"}, "vibrations": "calculated", "desorption": {"log10_prefactor_per_second_at_400_C": 18.9, "log10_rate_constant_per_second": {"r²SCAN+rVV10": [8.6, 10.9, 12.4], "rev-vdW-DF2": [10.5, 12.4, "at once"], "optB88-vdW": [8.3, 10.7, 12.2], "spread": [2.2, 1.7, null]}}}, "fastest_reaction_by_r²SCAN+rVV10_at_400_C": {"equation": "SiMe₃(NMe₂) → C₅H₁₄NSi* + H*, by C–H scission", "doubts": ["Some of these results are doubtful; see the notes after them."], "sort": "scission of one of its C–H bonds", "lengths_at_its_top_Å": {"C–H, parting": 1.56}, "bader_charge_of_the_gas's_atoms_at_its_end_e": -1.48, "barrier_eV": {"r²SCAN+rVV10": 0.96, "rev-vdW-DF2": 0.77, "optB88-vdW": 0.99, "spread": "0.22 eV (23%)"}, "top_eV": {"r²SCAN+rVV10": -0.24, "rev-vdW-DF2": -0.24, "optB88-vdW": -0.24, "spread": "0.00 eV (0%)"}, "reaction_energy_eV": {"r²SCAN+rVV10": -1.37, "rev-vdW-DF2": -1.27, "optB88-vdW": -1.32, "spread": "0.10 eV (7%)"}, "vibrations": "calculated", "log10_prefactor_per_second_at_400_C": 12.6, "notes_on_the_results": {"doubts": ["By r²SCAN+rVV10 at 400 °C its H could return within a second, so its rate holds only if that H is carried off.", "Its reaction energy is that of a lower form of the product, to which no way was calculated."]}}, "log10_rate_of_the_fastest_reaction_per_site_per_second": {"r²SCAN+rVV10": [1.4, 0.8, 0.4], "rev-vdW-DF2": [1.4, 0.8, 0.4], "optB88-vdW": [1.4, 0.8, 0.4], "spread": [0.0, 0.0, 0.0]}, "other_reactions": [{"equation": "SiMe₃(NMe₂) → SiMe₃* + NMe₂*, with further changes of bonds", "doubts": ["Some of these results are doubtful; see the notes after them."], "r²SCAN+rVV10": {"top_eV": -0.1, "reaction_energy_eV": -1.36}, "notes_on_the_results": {"doubts": ["At 400 °C its product mostly falls back.", "Bonds other than its own changed too, and the energies include that.", "Its reaction energy is that of a lower form of the product, to which no way was calculated."]}}], "notes_on_the_results": {"doubts": ["The face has rearranged under the bound molecule, in that 2 of its Si–Si and 2 of its Ti–Si bonds parted. The binding includes that, and no barrier to it was searched for."]}}, "HfO₂": {"cell": "1.19 nm², 105 atoms before the gas, 1×1 k-points and 540 eV", "whole_molecule": {"held_by": "1 bond between its N and the face's Hf", "shortest_distances_Å": {"its N to the face's Hf": 2.73}, "its_most_stretched_bond": "Si–N, by 4%", "bader_charge_of_the_bound_molecule_e": 0.02, "binding_energy_eV": {"r²SCAN+rVV10": -1.17, "rev-vdW-DF2": -0.89, "optB88-vdW": -1.18, "HSE06-D3(BJ)": -1.27, "ωB97M-V": -1.31, "spread": "0.42 eV (36%)"}, "vibrations": "calculated", "desorption": {"log10_prefactor_per_second_at_400_C": 19.1, "log10_rate_constant_per_second": {"r²SCAN+rVV10": [9.3, 11.5, 12.9], "rev-vdW-DF2": [12.1, "at once", "at once"], "optB88-vdW": [9.3, 11.5, 12.8], "HSE06-D3(BJ)": [8.4, 10.8, 12.3], "ωB97M-V": [8.0, 10.5, 12.0], "spread": [4.1, null, null]}}}, "fastest_reaction_by_r²SCAN+rVV10_at_400_C": {"equation": "O–H* + SiMe₃(NMe₂) → O–SiMe₃* + HNMe₂", "sort": "exchange of its NMe₂ with the face's O–H", "lengths_at_its_top_Å": {"O–H, parting": 1.67, "H–N, forming": 1.04, "Si–O, forming": 1.85}, "barrier_eV": {"r²SCAN+rVV10": 0.76, "rev-vdW-DF2": 0.59, "optB88-vdW": 0.73, "HSE06-D3(BJ)": 0.84, "ωB97M-V": 0.98, "spread": "0.39 eV (51%)"}, "top_eV": {"r²SCAN+rVV10": -0.41, "rev-vdW-DF2": -0.29, "optB88-vdW": -0.45, "HSE06-D3(BJ)": -0.43, "ωB97M-V": -0.33, "spread": "0.16 eV (39%)"}, "reaction_energy_with_the_by_product_in_the_gas_eV": {"r²SCAN+rVV10": -0.96, "rev-vdW-DF2": -0.85, "optB88-vdW": -0.94, "HSE06-D3(BJ)": -1.02, "ωB97M-V": -0.95, "spread": "0.17 eV (18%)"}, "desorption_barrier_of_the_by_product_eV": {"r²SCAN+rVV10": 0.95, "rev-vdW-DF2": 0.84, "optB88-vdW": 1.01, "HSE06-D3(BJ)": 0.97, "ωB97M-V": 0.93, "spread": "0.17 eV (18%)"}, "vibrations": "calculated", "log10_prefactor_per_second_at_400_C": 11.7}, "log10_rate_of_the_fastest_reaction_per_site_per_second": {"r²SCAN+rVV10": [0.4, -0.3, -0.6], "rev-vdW-DF2": [-0.8, -1.1, -1.4], "optB88-vdW": [0.7, 0.0, -0.4], "HSE06-D3(BJ)": [0.5, -0.1, -0.5], "ωB97M-V": [-0.4, -0.9, -1.1], "spread": [1.5, 1.1, 1.0]}, "other_reactions": [{"equation": "SiMe₃(NMe₂) → SiMe₃* + NMe₂*, with further changes of bonds", "doubts": ["Some of these results are doubtful; see the notes after them."], "r²SCAN+rVV10": {"top_eV": 0.26, "reaction_energy_eV": -1.41}, "notes_on_the_results": {"doubts": ["Bonds other than its own changed too, and the energies include that.", "Its reaction energy is that of a lower form of the product, to which no way was calculated."]}}]}}, "inhibitor_layers": {"TiSi₂(001)": {"form": "a layer of SiC₅H₁₄N and H from SiMe₃(NMe₂), held by C–Si and N–Ti bonds (SiMe₃(NMe₂) → SiC₅H₁₄N* + H*)", "molecules_in_the_cell": 2, "molecules_per_nm2": 1.3, "height_Å": 5.5, "bonds_to_the_face": {"C–Ti": {"for_each_molecule": 0.5, "mean_Å": 2.67}, "C–Si": {"for_each_molecule": 1.0, "mean_Å": 1.98}, "N–Ti": {"for_each_molecule": 1.0, "mean_Å": 2.42}}, "share_of_the_face_hidden_from_above": 0.6, "widest_opening_from_above_Å": 4.7, "widest_opening_with_one_missing_Å": 8.7, "energy_of_adding_the_first_eV": {"r²SCAN+rVV10": -1.35, "rev-vdW-DF2": -1.27, "optB88-vdW": -1.32, "spread": "0.08 eV (6%)"}, "loss_by_heat": {"equation": "C₅H₁₄NSi* → CH₂* + C₄H₁₂NSi*", "doubts": ["Only the scission of one of each molecule's Si–C bonds was searched. Its other bonds may part far sooner.", "Some of these results are doubtful; see the notes after them."], "top_eV": {"r²SCAN+rVV10": 1.0, "rev-vdW-DF2": 0.86, "optB88-vdW": 0.95, "spread": "0.14 eV (14%)"}, "reaction_energy_eV": {"r²SCAN+rVV10": 0.37, "rev-vdW-DF2": 0.32, "optB88-vdW": 0.4, "spread": "0.08 eV (22%)"}, "vibrations": "calculated and estimated", "log10_rate_of_crossing_its_top_per_molecule_per_second": {"r²SCAN+rVV10": [3.7, 5.8, 7.1], "rev-vdW-DF2": [5.0, 6.8, 8.0], "optB88-vdW": [4.1, 6.1, 7.4], "spread": [1.3, 1.0, 0.9]}, "notes_on_the_results": {"doubts": ["By r²SCAN+rVV10 at 400 °C its product mostly falls back, so its rate of crossing is an upper limit on its decomposing by this path.", "Bonds other than its own changed too, and the energies include that.", "In C₅H₁₄NSi* → CH₂* + C₄H₁₂NSi* nothing was followed to the gas. Its products lie where the path ended, which may be far above their lowest places. So the molecule may decompose nearly as fast as it crosses that top."]}}, "loss_by_H₂": {"equation": "C₅H₁₄NSi* + H₂ → SiMe₃(NMe₂) + H*", "top_eV": {"r²SCAN+rVV10": 1.0, "rev-vdW-DF2": 0.94, "optB88-vdW": 0.99, "spread": "0.06 eV (6%)"}, "reaction_energy_with_the_by_product_in_the_gas_eV": {"r²SCAN+rVV10": 0.92, "rev-vdW-DF2": 0.89, "optB88-vdW": 1.02, "spread": "0.13 eV (14%)"}, "vibrations": "calculated", "log10_rate_per_molecule_per_second": {"r²SCAN+rVV10": [-5.7, -3.5, -2.1], "rev-vdW-DF2": [-5.1, -3.0, -1.7], "optB88-vdW": [-5.6, -3.4, -2.0], "spread": [0.6, 0.5, 0.4]}}}, "HfO₂": {"height_Å": 3.5, "bonds_to_the_face": {"Si–O": {"for_each_molecule": 1.0, "mean_Å": 1.66}}, "share_of_the_face_hidden_from_above": 0.76, "widest_opening_from_above_Å": 3.5, "widest_opening_with_one_missing_Å": 5.1, "face's_protons_left_in_the_cell": {"O–H": 5}, "energy_of_adding_the_first_eV": {"r²SCAN+rVV10": -1.02, "rev-vdW-DF2": -0.89, "optB88-vdW": -1.01, "HSE06-D3(BJ)": -1.08, "ωB97M-V": -1.03, "spread": "0.19 eV (19%)"}, "loss_by_heat": {"equation": "C₃H₉OSi* + H* → C₃H₁₀OSi", "top_eV": {"r²SCAN+rVV10": 0.8, "rev-vdW-DF2": 0.73, "optB88-vdW": 0.74, "HSE06-D3(BJ)": 0.8, "ωB97M-V": 0.88, "spread": "0.15 eV (19%)"}, "note": "In r²SCAN+rVV10 its top is crossed far faster than this, and the rate is set by the escape of what leaves.", "reaction_energy_with_the_by_product_adsorbed_eV": {"r²SCAN+rVV10": 0.79, "rev-vdW-DF2": 0.72, "optB88-vdW": 0.72, "HSE06-D3(BJ)": 0.78, "ωB97M-V": 0.82, "spread": "0.10 eV (13%)"}, "reaction_energy_with_the_by_product_in_the_gas_eV": {"r²SCAN+rVV10": 2.28, "rev-vdW-DF2": 2.02, "optB88-vdW": 2.25, "HSE06-D3(BJ)": 2.31, "ωB97M-V": 2.36, "spread": "0.34 eV (15%)"}, "vibrations": "calculated", "log10_rate_per_molecule_per_second": {"r²SCAN+rVV10": [-2.8, 1.8, 4.7], "rev-vdW-DF2": [-0.3, 3.8, 6.3], "optB88-vdW": [2.0, 4.9], "HSE06-D3(BJ)": [-3.1, 1.6, 4.5], "ωB97M-V": [-3.6, 1.2, 4.2]}}, "loss_by_H₂": {"equation": "C₃H₉OSi* + H₂ → C₃H₁₀OSi + H*", "top_eV": {"r²SCAN+rVV10": 1.52, "rev-vdW-DF2": 1.53, "optB88-vdW": 1.58, "HSE06-D3(BJ)": 1.52, "ωB97M-V": 1.61, "spread": "0.09 eV (6%)"}, "reaction_energy_with_the_by_product_in_the_gas_eV": {"r²SCAN+rVV10": 2.01, "rev-vdW-DF2": 1.93, "optB88-vdW": 2.15, "HSE06-D3(BJ)": 1.98, "ωB97M-V": 1.98, "spread": "0.22 eV (11%)"}, "vibrations": "calculated", "log10_rate_per_molecule_per_second": {"r²SCAN+rVV10": [-12.2, -8.9, -6.7], "rev-vdW-DF2": [-12.3, -8.9, -6.8], "optB88-vdW": [-12.9, -9.3, -7.1], "HSE06-D3(BJ)": [-12.2, -8.8, -6.7], "ωB97M-V": [-13.1, -9.6, -7.3], "spread": [0.9, 0.8, 0.6]}}}}, "precursor_on_a_full_layer": {"TiSi₂(001)": {"note": "These take the layer as given, though r²SCAN+rVV10 doesn't show it to stay at 250 or 400 or 550 °C.", "cell": "1.57 nm², with 140 atoms in the slab and its layer, 2×2 k-points and a cutoff of 540 eV", "not_searched": ["No further reaction was searched, since in the learned potential the precursor reacts freely with the face itself."], "whole_molecule": {"held_by": "bonding of its Mo to the face's Si, bonding of its O to the face's Ti, bonding of its O to the face's Si and bonding of its Cl to the face's Ti", "shortest_distances_Å": {"its O to the face's Si": 1.83, "its O to the face's Ti": 1.85, "its Mo to the face's Si": 2.35}, "height_of_its_Mo_above_the_undisturbed_layer's_highest_heavy_atom_Å": -2.9, "bader_charge_of_the_bound_molecule_e": -2.36, "binding_energy_eV": {"r²SCAN+rVV10": -5.39, "rev-vdW-DF2": -4.95, "optB88-vdW": -5.09, "spread": "0.44 eV (8%)"}, "vibrations": "estimated", "desorption": {"log10_prefactor_per_second_at_400_C": 17.9, "log10_rate_constant_per_second": {"r²SCAN+rVV10": [-32.8, -21.5, -14.3], "rev-vdW-DF2": [-28.6, -18.2, -11.7], "optB88-vdW": [-30.0, -19.3, -12.5], "spread": [4.2, 3.3, 2.6]}}}, "fastest_reaction_by_r²SCAN+rVV10_at_400_C": {"doubts": ["Some of these results are doubtful; see the notes after them."], "sort": "scission of its Mo–Cl bond", "lengths_at_its_top_Å": {"Mo–Cl, parting": 2.36}, "barrier_eV": {"r²SCAN+rVV10": 0.66, "rev-vdW-DF2": 0.52, "optB88-vdW": 0.42, "spread": "0.24 eV (36%)"}, "top_eV": {"r²SCAN+rVV10": -4.73, "rev-vdW-DF2": -4.44, "optB88-vdW": -4.67, "spread": "0.29 eV (6%)"}, "vibrations": "from the clean face and estimated", "log10_prefactor_per_second_at_400_C": 13.2, "notes_on_the_results": {"doubts": ["A constrained structure stands in for its transition state, so its rate is rough.", "Its top is a structure with its reacting bonds held near the proposed lengths, since DFT's own scan from there met no smooth crest (a tenth of such scans rose by over 0.2 eV and then fell).", "Other bonds changed too, or an inhibitor was pushed up, and the energies include that."]}}, "log10_rate_of_the_fastest_reaction_per_site_per_second": {"r²SCAN+rVV10": [4.2, 3.9, 3.4], "rev-vdW-DF2": [4.2, 3.9, 3.4], "optB88-vdW": [4.2, 4.1, 3.8], "spread": [0.0, 0.2, 0.4]}}, "HfO₂": {"note": "These take the layer as given, though r²SCAN+rVV10 doesn't show it to stay at 400 or 550 °C.", "cell": "1.19 nm², with 141 atoms in the slab and its layer, 1×1 k-points and a cutoff of 540 eV", "not_searched": ["The clean face's reaction O–H* + MoO₂Cl₂ → O–MoOCl₂(OH)* wasn't searched here."], "whole_molecule": {"held_by": "bonding of its Mo to the face's O and hydrogen bonding of its O to the face's H", "shortest_distances_Å": {"its O to the face's H": 1.75, "its Mo to the face's O": 2.07}, "height_of_its_Mo_above_the_undisturbed_layer's_highest_heavy_atom_Å": -3.2, "bader_charge_of_the_bound_molecule_e": -0.25, "binding_energy_eV": {"r²SCAN+rVV10": -1.19, "rev-vdW-DF2": -0.83, "optB88-vdW": -1.09, "HSE06-D3(BJ)": -1.43, "spread": "0.60 eV (50%)"}, "vibrations": "estimated", "desorption": {"log10_prefactor_per_second_at_400_C": 17.8, "log10_rate_constant_per_second": {"r²SCAN+rVV10": [6.8, 9.2, 10.8], "rev-vdW-DF2": [10.3, 12.0, 13.0], "optB88-vdW": [7.7, 10.0, 11.4], "HSE06-D3(BJ)": [4.5, 7.5, 9.4], "spread": [5.8, 4.5, 3.6]}}}, "fastest_reaction_by_r²SCAN+rVV10_at_400_C": {"equation": "O–H* + MoO₂Cl₂ → O–MoO₂Cl* + HCl", "doubts": ["Some of these results are doubtful; see the notes after them."], "sort": "exchange of its Cl with the face's O–H", "lengths_at_its_top_Å": {"O–H, parting": 2.22, "H–Cl, forming": 1.3, "Mo–O, forming": 1.89}, "barrier_eV": {"r²SCAN+rVV10": 0.88, "rev-vdW-DF2": 0.82, "optB88-vdW": 0.8, "HSE06-D3(BJ)": 0.85, "spread": "0.08 eV (9%)"}, "top_eV": {"r²SCAN+rVV10": -0.32, "rev-vdW-DF2": -0.01, "optB88-vdW": -0.29, "HSE06-D3(BJ)": -0.58, "spread": "0.57 eV (178%)"}, "reaction_energy_with_the_by_product_in_the_gas_eV": {"r²SCAN+rVV10": -0.33, "rev-vdW-DF2": -0.16, "optB88-vdW": -0.36, "HSE06-D3(BJ)": -0.64, "spread": "0.48 eV (145%)"}, "vibrations": "calculated and from the clean face and estimated", "log10_prefactor_per_second_at_400_C": 13.2, "notes_on_the_results": {"doubts": ["Its saddle wasn't followed down to the reactants and the products.", "In the learned potential its products didn't keep the equation's bonds while they lay together on the surface, so only their energy apart is given.", "Other bonds changed too, or an inhibitor was pushed up, and the energies include that."]}}, "log10_rate_of_the_fastest_reaction_per_site_per_second": {"r²SCAN+rVV10": [2.2, 1.5, 1.2], "rev-vdW-DF2": [-0.8, -0.8, -0.7], "optB88-vdW": [1.9, 1.3, 1.0], "HSE06-D3(BJ)": [4.0, 3.4, 2.7], "spread": [4.8, 4.2, 3.4]}, "other_reactions": [{"equation": "MoO₂Cl₂ → MoO₂Cl* + Cl*", "doubts": ["Some of these results are doubtful; see the notes after them."], "r²SCAN+rVV10": {"top_eV": 0.03}, "notes_on_the_results": {"doubts": ["At 400 °C its product mostly falls back.", "Other bonds changed too, or an inhibitor was pushed up, and the energies include that."]}}, {"equation": "O–[C₃H₉Si]* + MoO₂Cl₂ → O–MoOCl₂(O[C₃H₉Si])*, where the inhibitor's group is in square brackets", "doubts": ["Some of these results are doubtful; see the notes after them."], "r²SCAN+rVV10": {"top_eV": 0.26}, "notes_on_the_results": {"doubts": ["At 400 °C its product mostly falls back.", "Its saddle wasn't followed down to the reactants and the products."]}}]}}, "precursor_on_a_layer_with_one_molecule_missing": {"TiSi₂(001)": {"note": "These take the layer as given, though r²SCAN+rVV10 doesn't show it to stay at 250 or 400 or 550 °C.", "cell": "1.57 nm², with 118 atoms in the slab and its layer, 2×2 k-points and a cutoff of 540 eV", "not_searched": ["No further reaction was searched, since in the learned potential the precursor reacts freely with the face itself."], "whole_molecule": {"held_by": "bonding of its Mo to the face's Si, bonding of its O to the face's Ti, bonding of its O to the face's Si and bonding of its Cl to the face's Ti", "shortest_distances_Å": {"its Mo to the face's Si": 2.37, "its O to the face's Ti": 1.87}, "height_of_its_Mo_above_the_undisturbed_layer's_highest_heavy_atom_Å": -2.9, "bader_charge_of_the_bound_molecule_e": -2.78, "binding_energy_eV": {"r²SCAN+rVV10": -5.78, "rev-vdW-DF2": -5.4, "optB88-vdW": -5.48, "spread": "0.38 eV (7%)"}, "vibrations": "estimated", "desorption": {"log10_prefactor_per_second_at_400_C": 17.9, "log10_rate_constant_per_second": {"r²SCAN+rVV10": [-36.6, -24.4, -16.7], "rev-vdW-DF2": [-32.9, -21.6, -14.4], "optB88-vdW": [-33.7, -22.2, -14.9], "spread": [3.7, 2.8, 2.3]}}}, "fastest_reaction_by_r²SCAN+rVV10_at_400_C": {"equation": "MoO₂Cl₂ → MoO₂Cl* + Cl*, where the product has changes beyond this equation (1 more Cl parted from the Mo)", "doubts": ["Some of these results are doubtful; see the notes after them."], "sort": "scission of its Mo–Cl bond", "reaction_energy_eV": {"r²SCAN+rVV10": -6.59, "rev-vdW-DF2": -6.24, "optB88-vdW": -6.39, "spread": "0.35 eV (5%)"}, "vibrations": "from the clean face and estimated", "notes_on_the_results": {"doubts": ["No barrier was found on the path to its product, so its rate is an upper limit.", "That nothing hinders its way from the gas is the learned potential's finding alone.", "Other bonds changed too, or an inhibitor was pushed up, and the energies include that."]}}, "log10_rate_of_the_fastest_reaction_per_site_per_second": {"r²SCAN+rVV10": [4.2, 4.2, 4.1], "rev-vdW-DF2": [4.2, 4.2, 4.1], "optB88-vdW": [4.2, 4.2, 4.1], "spread": [0.0, 0.0, 0.0]}, "other_reactions": [{"equation": "MoO₂Cl₂ → its products* (Mo–Cl parted)", "doubts": ["Some of these results are doubtful; see the notes after them."], "r²SCAN+rVV10": {"reaction_energy_eV": -5.53}, "notes_on_the_results": {"doubts": ["No barrier was found.", "At 400 °C its product mostly falls back.", "That nothing hinders its way from the gas is the learned potential's finding alone.", "Other bonds changed too, or an inhibitor was pushed up, and the energies include that."]}}]}, "HfO₂": {"note": "These take the layer as given, though r²SCAN+rVV10 doesn't show it to stay at 400 or 550 °C.", "cell": "1.19 nm², with 129 atoms in the slab and its layer, 1×1 k-points and a cutoff of 540 eV", "doubts": ["Some of these results are doubtful; see the notes after them."], "not_searched": ["The clean face's reaction O–H* + MoO₂Cl₂ → O–MoOCl₂(OH)* wasn't searched here."], "whole_molecule": {"held_by": "bonding of its Mo to the face's O, bonding of its O to the face's Hf and hydrogen bonding of its Cl to the face's H", "shortest_distances_Å": {"its Mo to the face's O": 2.08, "its O to the face's Hf": 2.37}, "height_of_its_Mo_above_the_undisturbed_layer's_highest_heavy_atom_Å": -3.4, "bader_charge_of_the_bound_molecule_e": -0.22, "binding_energy_eV": {"r²SCAN+rVV10": -1.61, "rev-vdW-DF2": -1.21, "optB88-vdW": -1.47, "HSE06-D3(BJ)": -1.74, "spread": "0.53 eV (33%)"}, "vibrations": "estimated", "desorption": {"log10_prefactor_per_second_at_400_C": 18.7, "log10_rate_constant_per_second": {"r²SCAN+rVV10": [3.4, 6.8, 9.0], "rev-vdW-DF2": [7.2, 9.8, 11.4], "optB88-vdW": [4.7, 7.8, 9.8], "HSE06-D3(BJ)": [2.1, 5.8, 8.1], "spread": [5.1, 4.0, 3.3]}}}, "fastest_reaction_by_r²SCAN+rVV10_at_400_C": {"equation": "O–H* + MoO₂Cl₂ → O–MoO₂Cl* + HCl", "sort": "exchange of its Cl with the face's O–H", "lengths_at_its_top_Å": {"O–H, parting": 1.11, "H–Cl, forming": 1.7, "Mo–O, forming": 1.92}, "barrier_eV": {"r²SCAN+rVV10": 0.75, "rev-vdW-DF2": 0.68, "optB88-vdW": 0.69, "HSE06-D3(BJ)": 0.73, "spread": "0.07 eV (9%)"}, "top_eV": {"r²SCAN+rVV10": -0.85, "rev-vdW-DF2": -0.54, "optB88-vdW": -0.78, "HSE06-D3(BJ)": -1.02, "spread": "0.48 eV (56%)"}, "reaction_energy_with_the_by_product_in_the_gas_eV": {"r²SCAN+rVV10": -0.74, "rev-vdW-DF2": -0.57, "optB88-vdW": -0.72, "HSE06-D3(BJ)": -0.94, "spread": "0.37 eV (50%)"}, "desorption_barrier_of_the_by_product_eV": {"r²SCAN+rVV10": 0.41, "rev-vdW-DF2": 0.37, "optB88-vdW": 0.47, "HSE06-D3(BJ)": 0.44, "spread": "0.10 eV (24%)"}, "vibrations": "calculated and from the clean face and estimated", "log10_prefactor_per_second_at_400_C": 13.2}, "log10_rate_of_the_fastest_reaction_per_site_per_second": {"r²SCAN+rVV10": [4.2, 4.1, 3.6], "rev-vdW-DF2": [3.6, 2.5, 1.8], "optB88-vdW": [4.2, 3.9, 3.2], "HSE06-D3(BJ)": [4.2, 4.2, 4.0], "spread": [0.6, 1.7, 2.2]}, "other_reactions": [{"equation": "MoO₂Cl₂ → MoO₂Cl* + Cl*", "doubts": ["Some of these results are doubtful; see the notes after them."], "notes_on_the_results": {"doubts": ["Its top is a constrained structure, and no saddle.", "At 400 °C its product mostly falls back.", "No top was located before its product, and none is given. A constrained structure beyond that product stands in for one in its rates, which would be about the same without it.", "Other bonds changed too, or an inhibitor was pushed up, and the energies include that."]}}, {"equation": "O–[C₃H₉Si]* + MoO₂Cl₂ → O–MoOCl₂(O[C₃H₉Si])*, where the inhibitor's group is in square brackets", "r²SCAN+rVV10": {"top_eV": 0.53, "reaction_energy_eV": -1.46}}], "notes_on_the_results": {"doubts": ["D3's coefficients for Mo switch near these structures, by a step of about 0.12 eV for each such atom, so HSE06-D3(BJ)'s values are less sure."]}}}, "comparison": {"about": "These are calculated steps on ideal slabs, and no forecast of whether or where a film grows, even where the methods agree. A rule that we built on such steps called 22 of 50 published cases of selective deposition rightly (44%), where always saying “no selectivity” gets 25. What follows comes from the same states as the rates above. The precursor's uptake is how often an empty site gains it for at least a second. Where the bound molecule stays that long, every collision is assumed to count, less any that a calculated saddle before that state turns back. Otherwise it's the collisions times the chance of its likeliest reaction that leaves its central atom there. It has a range where a product can fall back or carry that atom off, or where the whole molecule, if it ignored its neighbours, would fill most sites but leaves within a second, as the further step that uses that state up takes a second or no time. Where r²SCAN+rVV10 has a by-product leave within that second, its calculated exit is the further step, and gives no range. By our own criterion the inhibitor stays where a lone molecule takes the layer's form within 100 s at 100 Pa, and then can't return to the gas within a second. A form that loses an H to a metal, or an acidic one to a bare metallic nitride's N or a metal's adsorbed O (whose hop to the metal is assumed), stays instead unless it's over 0.2 eV uphill in free energy, with that H adsorbed or gone as H₂ at 0.1 Pa, and always where we lack the H's energy. The layer is then taken to be complete, unless heat removes one of its molecules, or takes one over the top of a scission on a metal (other than a β hydrogen's), within a second, which may only thin it, and the precursor then has no rate. Nor has it where a form that wouldn't last crosses such a top, or loses one of two fragments other than H, sooner than it returns to the gas. Otherwise, where no form stays the surface is taken to be clean, though a few molecules may still break there, and where only another form does, whose layer wasn't calculated, the precursor has no rate. A layer is full by our own cut-off on what a further molecule gains, and a missing molecule's site is as it was before the inhibitor came. Further bonds, cross-links and reactions of a molecule's leftover ligands are left out, and only a few sorts of loss were searched. A form that has given off a by-product is assumed not to return, though on a hydroxylated oxide it might, by taking a neighbouring OH's proton.", "the_inhibitor's_fate": {"TiSi₂(001)": {"note": "These leave out a possible way of decomposing, which wasn't searched.", "r²SCAN+rVV10": ["thins or decomposes", "thins or decomposes", "thins or decomposes"], "rev-vdW-DF2": ["thins or decomposes", "thins or decomposes", "thins or decomposes"], "optB88-vdW": ["thins or decomposes", "thins or decomposes", "thins or decomposes"]}, "HfO₂": {"r²SCAN+rVV10": ["stays", "thins or decomposes", "thins or decomposes"], "rev-vdW-DF2": ["stays", "thins or decomposes", "thins or decomposes"], "optB88-vdW": ["stays", "thins or decomposes", "thins or decomposes"], "HSE06-D3(BJ)": ["stays", "thins or decomposes", "thins or decomposes"], "ωB97M-V": ["stays", "thins or decomposes", "thins or decomposes"]}}, "log10_of_the_precursor's_uptake_on_TiSi₂(001)_over_that_on_HfO₂": {"without the inhibitor": {"r²SCAN+rVV10": [0.0, 0.0, 0.0], "rev-vdW-DF2": [0.0, 0.0, 0.1], "optB88-vdW": [0.0, 0.0, 0.0], "spread": [0.0, 0.0, 0.1]}}, "at_400_C": {"the inhibitor": "By r²SCAN+rVV10, on TiSi₂(001) the inhibitor thins or decomposes, and on HfO₂ it thins or decomposes. On TiSi₂(001) the layer's form lasts only if the H that it loses is carried off. On TiSi₂(001) heat breaks up a better-held molecule of the layer in very roughly 10^-6 s (C₅H₁₄NSi* → CH₂* + C₄H₁₂NSi*, +0.4 eV), though its fragments may rejoin. What that leaves can differ from the calculated gap. On HfO₂ heat removes a better-held molecule of the layer in about 10^-2 s (C₃H₉OSi* + H* → C₃H₁₀OSi, +2.3 eV). What that leaves can differ from the calculated gap.", "without the inhibitor": "By r²SCAN+rVV10, on TiSi₂(001) the precursor binds by 5.5 eV and stays, and is assumed to be taken up at every collision, which is an upper limit, as any barrier on its way in is left out. On HfO₂ the precursor is taken up by reacting (O–H* + MoO₂Cl₂ → O–MoO₂Cl* + HCl), at very roughly 10^4 s⁻¹. On HfO₂ the top is approximate, so the rate is rough. Its calculated uptake is within tenfold on the two by all 3 methods. It's over 1 s⁻¹ on both by all 3 methods."}}}